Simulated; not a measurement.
{"formula": "Mg2InSbN4", "space_group": "Pmn2_1", "property": "point defect", "of": {"defect": "Mg vacancy"}, "method": {"name": "HSE06 supercell at one k-point, with the atoms held where r²SCAN left them after a search in PBEsol, and corrected for its size", "program": "VASP 6.6.1, with our DFT code for the band gap and the permittivities, and pydefect 0.10.1 for the correction", "known_error": "This sort of defect wasn't checked systematically, but donors' levels deeper than 0.1 eV were 0.3 eV from measured ones on average, and anion vacancies' 0.5 eV."}, "notes": ["Charges from +4 to −2 were calculated, in a supercell of 64 atoms whose images lie 10.6 Å apart. There, at one mean-value k-point, away from Γ, VASP relaxed 54 defect structures with PBEsol, and then, with r²SCAN, the best at each charge that the defect held. A relaxation stops, often at its first step in the second functional, once it is predicted to gain under 4 meV more in the first or 8 meV in the second, and that gain is counted. One that runs out of steps may have up to 50 meV left. The size correction (after Kumagai and Oba) uses a static permittivity of 8.4 to 10.4 by axis.", "VASP then ran HSE06 on seven of the defect's structures and on the perfect cell, with the atoms held. Those are the states that were stable in r²SCAN or might become so, and the hybrid hasn't tested any other charge. The valence-band top is the perfect cell's highest level, moved by r²SCAN's step from its k-point to the true top, and the gap of 2.2 eV is HSE06's by our DFT code. These values leave out spin–orbit coupling, which hardly changes the ground state's gap.", "Only the nearest neighbours are listed, so longer bonds may be left out.", "The remaining notes are on the crystal's structure and ground state.", "The gap in r²SCAN is typically 20 to 30% too narrow, by our tests."], "caution": "Some of these results are doubtful; see the notes after them.", "values": {"host_band_gap_eV": 2.24, "stable_charges": [3, 2, 0, -2], "further_charges_may_be_stable": true, "transition_levels": [{"charges": "+3/+2", "above_valence_band_eV": 0.19, "below_conduction_band_eV": 2.05}, {"charges": "+2/0", "above_valence_band_eV": 1.31, "below_conduction_band_eV": 0.94}, {"charges": "0/-2", "above_valence_band_eV": 1.83, "below_conduction_band_eV": 0.41}]}, "structure": {"cell": {"a": 6.831, "b": 5.943, "c": 5.486}, "sites": [["Mg", "4b", 0.2492, 0.167, 0], ["In", "2a", 0, 0.3351, 0.4989], ["Sb", "2a", 0, 0.6701, 0.9952], ["N", "2a", 0, 0.349, 0.1022], ["N", "2a", 0, 0.6779, 0.632], ["N", "4b", 0.2355, 0.8337, 0.1177]], "relaxed_in": "r²SCAN", "starting_structure": "a calculated one from the Alexandria database"}, "ground_state": {"method": "r²SCAN", "program": "our DFT code", "energy_above_hull_meV_per_atom": 7, "magnetic_order": "none"}, "notes_on_the_results": {"notes": ["As the Fermi level rises through the gap, the defect's charge goes from +3 to +2, then 0, then −2. (+3/+2) lies 0.19 eV above the valence-band top and 2.05 eV below the conduction-band bottom. (+2/0) lies 1.31 eV above the valence-band top and 0.94 eV below the conduction-band bottom. It takes more than one electron at once (negative U), and there the charge +1 lies 0.28 eV higher. (0/−2) lies 1.83 eV above the valence-band top and 0.41 eV below the conduction-band bottom. It takes more than one electron at once (negative U), and there the charge −1 lies 0.12 eV higher.", "Counting from the valence-band top, the study from r²SCAN's energies, in the same gap, has (+3/+2) at 0.31 eV; (+2/0) at 1.23 eV; (0/−2) at 1.79 eV.", "At a charge of −2, its 4 nearest N (at first 2.09 Å away) move about 0.2 Å outwards. At a charge of 0, one N atom nearby moves 1.5 Å towards the site, and then has 1 N at 1.13 Å, while one other N atom moves 1.4 Å towards the site. At a charge of +2, one N atom nearby moves 2.5 Å, into the empty site, and then has 2 N at 1.26 to 1.38 Å, while one other N atom moves 2.1 Å towards the site, and 4 atoms have between them formed 3 N–N bonds of 1.26 to 1.42 Å. At a charge of +3, with one unpaired electron and 58% of the atoms' spin on two N and one Sb, one N atom nearby moves 2.6 Å, into the empty site, and then has 2 N at 1.29 to 1.38 Å, while one other N atom moves 2.0 Å towards the site, and 4 atoms have between them formed 3 N–N bonds of 1.29 to 1.42 Å.", "At a charge of 0, HSE06 leaves a force of 1.7 eV/Å, net of any in the perfect cell, on an atom, so that state might gain up to some tenths of an eV by relaxing.", "At a charge of 0 or above, the vacancy's holes can bond the anions around it in many ways. So further starting structures brought those anions together, or moved one towards the empty site. The most promising new structures, if any, were also relaxed in r²SCAN, and count where it finds them clearly lower. A still lower one isn't ruled out. That near the valence-band top, and at so high a charge, (+3/+2) may not lie in the gap at all, given the error of the correction for the cell's size.", "The study in r²SCAN has these doubts, which the hybrid hasn't tested. With the Fermi level at the valence-band top, In on Mg's site and a distant vacancy of In together cost 1.4 eV less, so there this vacancy may turn into such a pair."]}, "run_times": {"this_property": ["Our DFT code, r²SCAN single point (16 atoms, 48 k-points): 11 s on 4 vCPUs (AMD EPYC).", "Our DFT code, HSE06 single point (16 atoms, 54 k-points): 61 s on 16 vCPUs (AMD EPYC).", "Our DFT code, r²SCAN single point with band energies (16 atoms, 108 k-points, bands at 4 k-points): 18 s on 4 vCPUs (AMD EPYC).", "Our DFT code, r²SCAN DFPT Γ-point phonons, permittivity and Born charges with their ground state (16 atoms, 72 k-points, 336-point k-mesh for the density and further k-points of its own for the field's response): 2.9 min on 16 vCPUs (AMD EPYC).", "pydefect, finite-size charge corrections, 57 runs: 2 to 4 s each on 4 vCPUs, summing to 2.3 min.", "Its runs, timed or not, include those on the perfect crystal, and the semilocal search for the defect's structures."]}}